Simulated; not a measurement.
{"formula": "TlTiO(PO4)", "space_group": "Pna2_1", "property": "permittivity and refractive index", "units": {}, "notes": ["The starting structure is a measured one from the Crystallography Open Database, with 64 atoms in the primitive cell.", "A method without structure_from relaxed the crystal itself. Its time sums all of its runs on this crystal, with any search of magnetic orders. A method with structure_from starts from that ground state, whose runs its time leaves out, and so does one with relaxed_again_from, which then relaxes the crystal by its own method. Runs on elements and free atoms, which many crystals share, are mostly left out too. Machines differ, so like runs' times can differ severalfold. K-points are counted before symmetry."], "notes_on_several_methods": [{"methods": ["B3LYP", "HSE06", "HSE06+D3", "HSEsol", "PBE0", "r²SCAN0", "r²SCANh"], "note": "The force constants come from a coarser k-mesh than usual, and are corrected by the change that r²SCAN shows between the two."}, {"methods": ["HSE06", "HSE06+D3", "HSEsol", "PBE0", "r²SCAN0", "r²SCANh"], "note": "Those differ slightly, which adds to the error of any difference between the runs, and can by itself fail a check."}], "caution": "Some of these results are doubtful; see the notes after them.", "calculated": {"the local density approximation": [{"method": "LDA", "program": "dft", "structure_from": "LDA", "calculation": "the dielectric response", "qualified_as": {"refractive index": "of the electrons alone, at long wavelengths", "birefringence": "of the electrons alone, at long wavelengths; in size"}, "values": {"static permittivity": 24.4, "electronic permittivity": 4.65, "refractive index": 2.16, "birefringence": 0.0886}, "details": {"static permittivity": "a mean over directions, with 18.3 along a, 22.1 along b and 32.8 along c of the calculated Pna2_1 cell", "electronic permittivity": "a mean over directions, with 4.46 along a, 4.66 along b and 4.84 along c of the calculated Pna2_1 cell", "refractive index": "a mean over directions, with 2.11 along a, 2.16 along b and 2.2 along c of the calculated Pna2_1 cell"}, "vCPU_hours": 2.3, "longest_run": "LDA DFPT Γ-point phonons, permittivity and Born charges with their ground state (64 atoms, 24 k-points, further k-points of its own for the field's response): 8.5 min on 16 vCPUs (AMD EPYC)"}], "GGAs": [{"method": "BLYP", "program": "dft", "structure_from": "BLYP", "calculation": "the dielectric response", "qualified_as": {"refractive index": "of the electrons alone, at long wavelengths", "birefringence": "of the electrons alone, at long wavelengths; in size"}, "values": {"static permittivity": 25.0, "electronic permittivity": 4.31, "refractive index": 2.08, "birefringence": 0.0604}, "details": {"static permittivity": "a mean over directions, with 20.7 along a, 22.7 along b and 31.8 along c of the calculated Pna2_1 cell", "electronic permittivity": "a mean over directions, with 4.19 along a, 4.29 along b and 4.44 along c of the calculated Pna2_1 cell", "refractive index": "a mean over directions, with 2.05 along a, 2.07 along b and 2.11 along c of the calculated Pna2_1 cell"}, "vCPU_hours": 3.0, "longest_run": "BLYP DFPT Γ-point phonons, permittivity and Born charges with their ground state (64 atoms, 16 k-points, further k-points of its own for the field's response): 11 min on 16 vCPUs (Intel Xeon)"}, {"method": "PBE", "program": "dft", "structure_from": "PBE", "calculation": "the dielectric response", "qualified_as": {"refractive index": "of the electrons alone, at long wavelengths", "birefringence": "of the electrons alone, at long wavelengths; in size"}, "values": {"static permittivity": 25.6, "electronic permittivity": 4.43, "refractive index": 2.11, "birefringence": 0.0722}, "details": {"static permittivity": "a mean over directions, with 20.1 along a, 23.3 along b and 33.5 along c of the calculated Pna2_1 cell", "electronic permittivity": "a mean over directions, with 4.29 along a, 4.42 along b and 4.59 along c of the calculated Pna2_1 cell", "refractive index": "a mean over directions, with 2.07 along a, 2.1 along b and 2.14 along c of the calculated Pna2_1 cell"}, "vCPU_hours": 25, "longest_run": "PBE DFPT Γ-point phonons, permittivity and Born charges with their ground state (64 atoms, 16 k-points, 72-point k-mesh for the field's response in a reduced basis): 96 min on 16 vCPUs (AMD EPYC)"}, {"method": "PBEsol", "program": "dft", "structure_from": "PBEsol", "calculation": "the dielectric response", "qualified_as": {"refractive index": "of the electrons alone, at long wavelengths", "birefringence": "of the electrons alone, at long wavelengths; in size"}, "values": {"static permittivity": 25.5, "electronic permittivity": 4.58, "refractive index": 2.14, "birefringence": 0.0864}, "details": {"static permittivity": "a mean over directions, with 19.1 along a, 23.1 along b and 34.3 along c of the calculated Pna2_1 cell", "electronic permittivity": "a mean over directions, with 4.4 along a, 4.57 along b and 4.76 along c of the calculated Pna2_1 cell", "refractive index": "a mean over directions, with 2.1 along a, 2.14 along b and 2.18 along c of the calculated Pna2_1 cell"}, "vCPU_hours": 3.4, "longest_run": "PBEsol DFPT Γ-point phonons, permittivity and Born charges with their ground state (64 atoms, 24 k-points, further k-points of its own for the field's response): 13 min on 16 vCPUs (AMD EPYC)"}, {"method": "revPBE", "program": "dft", "structure_from": "revPBE", "calculation": "the dielectric response", "qualified_as": {"refractive index": "of the electrons alone, at long wavelengths", "birefringence": "of the electrons alone, at long wavelengths; in size"}, "values": {"static permittivity": 24.8, "electronic permittivity": 4.3, "refractive index": 2.07, "birefringence": 0.0579}, "details": {"static permittivity": "a mean over directions, with 21.5 along a, 23.3 along b and 29.7 along c of the calculated Pna2_1 cell", "electronic permittivity": "a mean over directions, with 4.19 along a, 4.28 along b and 4.43 along c of the calculated Pna2_1 cell", "refractive index": "a mean over directions, with 2.05 along a, 2.07 along b and 2.1 along c of the calculated Pna2_1 cell"}, "vCPU_hours": 3.9, "longest_run": "revPBE DFPT Γ-point phonons, permittivity and Born charges with their ground state (64 atoms, 16 k-points, further k-points of its own for the field's response): 15 min on 16 vCPUs (Intel Xeon)"}, {"method": "RPBE", "program": "dft", "structure_from": "RPBE", "calculation": "the dielectric response", "qualified_as": {"refractive index": "of the electrons alone, at long wavelengths", "birefringence": "of the electrons alone, at long wavelengths; in size"}, "values": {"static permittivity": 24.7, "electronic permittivity": 4.25, "refractive index": 2.06, "birefringence": 0.0512}, "details": {"static permittivity": "a mean over directions, with 22.1 along a, 23.4 along b and 28.7 along c of the calculated Pna2_1 cell", "electronic permittivity": "a mean over directions, with 4.16 along a, 4.23 along b and 4.37 along c of the calculated Pna2_1 cell", "refractive index": "a mean over directions, with 2.04 along a, 2.06 along b and 2.09 along c of the calculated Pna2_1 cell"}, "vCPU_hours": 2.9, "longest_run": "RPBE DFPT Γ-point phonons, permittivity and Born charges with their ground state (64 atoms, 16 k-points, further k-points of its own for the field's response): 11 min on 16 vCPUs (Intel Xeon)"}], "GGAs with dispersion forces": [{"method": "PBE+D3", "program": "dft", "structure_from": "PBE+D3", "calculation": "the dielectric response", "qualified_as": {"refractive index": "of the electrons alone, at long wavelengths", "birefringence": "of the electrons alone, at long wavelengths; in size"}, "caution": "Some of these results are doubtful; see the notes after them.", "values": {"static permittivity": 32.5, "electronic permittivity": 4.49, "refractive index": 2.12, "birefringence": 0.077}, "details": {"static permittivity": "a mean over directions, with 20.8 along a, 25.6 along b and 51.1 along c of the calculated Pna2_1 cell", "electronic permittivity": "a mean over directions, with 4.33 along a, 4.49 along b and 4.66 along c of the calculated Pna2_1 cell", "refractive index": "a mean over directions, with 2.08 along a, 2.12 along b and 2.16 along c of the calculated Pna2_1 cell"}, "vCPU_hours": 22, "longest_run": "PBE+D3 DFPT Γ-point phonons, permittivity and Born charges with their ground state (64 atoms, 16 k-points, 72-point k-mesh for the field's response in a reduced basis): 83 min on 16 vCPUs (AMD EPYC)", "notes_on_the_results": {"notes": ["The lowest frequency is too near zero to tell whether the crystal would distort, since for such a vibration a real one under 20 cm⁻¹ can't be told from an imaginary one."]}}, {"method": "revPBE+D3", "program": "dft", "structure_from": "revPBE+D3", "calculation": "the dielectric response", "qualified_as": {"refractive index": "of the electrons alone, at long wavelengths", "birefringence": "of the electrons alone, at long wavelengths; in size"}, "caution": "Some of these results are doubtful; see the notes after them.", "values": {"electronic permittivity": 4.47, "refractive index": 2.11, "birefringence": 0.0764}, "details": {"electronic permittivity": "a mean over directions, with 4.31 along a, 4.47 along b and 4.63 along c of the calculated Pna2_1 cell", "refractive index": "a mean over directions, with 2.07 along a, 2.11 along b and 2.15 along c of the calculated Pna2_1 cell"}, "vCPU_hours": 31, "longest_run": "revPBE+D3 DFPT Γ-point phonons, permittivity and Born charges with their ground state (64 atoms, 16 k-points, 72-point k-mesh for the field's response in a reduced basis): 1.9 h on 16 vCPUs (AMD EPYC)", "notes_on_the_results": {"notes": ["The static permittivity is too unsure to count as a result. A polar vibration, at 19 cm⁻¹, is too near zero to tell whether the crystal would distort, since for such a vibration a real frequency under 20 cm⁻¹ can't be told from an imaginary one."]}}], "meta-GGAs": [{"method": "r²SCAN", "program": "dft", "structure_from": "r²SCAN", "calculation": "the dielectric response", "qualified_as": {"refractive index": "of the electrons alone, at long wavelengths", "birefringence": "of the electrons alone, at long wavelengths; in size"}, "caution": "Some of these results are doubtful; see the notes after them.", "values": {"static permittivity": 24.7, "electronic permittivity": 4.22, "refractive index": 2.05, "birefringence": 0.0782}, "details": {"static permittivity": "a mean over directions, with 17.8 along a, 21.7 along b and 34.5 along c of the calculated Pna2_1 cell", "electronic permittivity": "a mean over directions, with 4.07 along a, 4.2 along b and 4.39 along c of the calculated Pna2_1 cell", "refractive index": "a mean over directions, with 2.02 along a, 2.05 along b and 2.09 along c of the calculated Pna2_1 cell"}, "vCPU_hours": 2.6, "longest_run": "r²SCAN DFPT Γ-point phonons, permittivity and Born charges with their ground state (64 atoms, 12 k-points, further k-points of its own for the field's response): 9.8 min on 16 vCPUs (Intel Xeon)", "notes_on_the_results": {"notes": ["The k-mesh may be coarse for the vibrations. It wasn't refined further, since a small error in their forces would change the static permittivity by under 4%."]}}, {"method": "r²SCAN", "program": "dft", "structure_from": "r²SCAN+rVV10", "calculation": "the dielectric response", "qualified_as": {"refractive index": "of the electrons alone, at long wavelengths", "birefringence": "of the electrons alone, at long wavelengths; in size"}, "values": {"electronic permittivity": 4.26, "refractive index": 2.06, "birefringence": 0.0815}, "details": {"electronic permittivity": "a mean over directions, with 4.1 along a, 4.25 along b and 4.43 along c of the calculated Pna2_1 cell", "refractive index": "a mean over directions, with 2.02 along a, 2.06 along b and 2.11 along c of the calculated Pna2_1 cell"}, "vCPU_hours": 10, "longest_run": "r²SCAN+rVV10 finite-difference Γ-point phonons with their ground state (64 atoms, 24 k-points): 37 min on 16 vCPUs (Intel Xeon)", "time_is_shared_with": ["r²SCAN+rVV10"]}, {"method": "r²SCAN", "program": "dft", "structure_from": "r²SCAN+D4", "calculation": "the dielectric response", "qualified_as": {"refractive index": "of the electrons alone, at long wavelengths", "birefringence": "of the electrons alone, at long wavelengths; in size"}, "values": {"electronic permittivity": 4.2, "refractive index": 2.05, "birefringence": 0.0743}, "details": {"electronic permittivity": "a mean over directions, with 4.05 along a, 4.18 along b and 4.36 along c of the calculated Pna2_1 cell", "refractive index": "a mean over directions, with 2.01 along a, 2.05 along b and 2.09 along c of the calculated Pna2_1 cell"}, "vCPU_hours": 7.9, "longest_run": "r²SCAN+D4 finite-difference Γ-point phonons with their ground state (64 atoms, 12 k-points): 28 min on 16 vCPUs (AMD EPYC)", "time_is_shared_with": ["r²SCAN+D4"]}, {"method": "r²SCAN+D3", "program": "dft", "structure_from": "r²SCAN+D3", "calculation": "the dielectric response", "qualified_as": {"refractive index": "of the electrons alone, at long wavelengths", "birefringence": "of the electrons alone, at long wavelengths; in size"}, "caution": "Some of these results are doubtful; see the notes after them.", "values": {"static permittivity": 25.4, "electronic permittivity": 4.24, "refractive index": 2.06, "birefringence": 0.0758}, "details": {"static permittivity": "a mean over directions, with 18.2 along a, 22.1 along b and 35.7 along c of the calculated Pna2_1 cell", "electronic permittivity": "a mean over directions, with 4.09 along a, 4.22 along b and 4.41 along c of the calculated Pna2_1 cell", "refractive index": "a mean over directions, with 2.02 along a, 2.06 along b and 2.1 along c of the calculated Pna2_1 cell"}, "vCPU_hours": 39, "longest_run": "r²SCAN+D3 DFPT Γ-point phonons, permittivity and Born charges with their ground state (64 atoms, 12 k-points, 96-point k-mesh for the field's response in a reduced basis): 2.4 h on 16 vCPUs (Intel Xeon)"}, {"method": "r²SCAN+D4", "program": "dft", "structure_from": "r²SCAN+D4", "calculation": "the dielectric response", "values": {"static permittivity": 27.4}, "details": {"static permittivity": "a mean over directions, with 19.1 along a, 23.4 along b and 39.7 along c of the calculated Pna2_1 cell"}, "vCPU_hours": 7.9, "longest_run": "r²SCAN+D4 finite-difference Γ-point phonons with their ground state (64 atoms, 12 k-points): 28 min on 16 vCPUs (AMD EPYC)", "time_is_shared_with": ["r²SCAN"]}, {"method": "r²SCAN+rVV10", "program": "dft", "structure_from": "r²SCAN+rVV10", "calculation": "the dielectric response", "values": {"static permittivity": 24.9}, "details": {"static permittivity": "a mean over directions, with 17.2 along a, 21.3 along b and 36.2 along c of the calculated Pna2_1 cell"}, "vCPU_hours": 10, "longest_run": "r²SCAN+rVV10 finite-difference Γ-point phonons with their ground state (64 atoms, 24 k-points): 37 min on 16 vCPUs (Intel Xeon)", "time_is_shared_with": ["r²SCAN"]}], "hybrid functionals": [{"method": "B3LYP", "program": "dft", "structure_from": "B3LYP", "calculation": "the dielectric response", "qualified_as": {"refractive index": "of the electrons alone, at long wavelengths", "birefringence": "of the electrons alone, at long wavelengths; in size"}, "values": {"static permittivity": 21.5, "electronic permittivity": 3.78, "refractive index": 1.94, "birefringence": 0.0473}, "details": {"static permittivity": "a mean over directions, with 17.8 along a, 19.4 along b and 27.3 along c of the calculated Pna2_1 cell", "electronic permittivity": "a mean over directions, with 3.7 along a, 3.77 along b and 3.88 along c of the calculated Pna2_1 cell", "refractive index": "a mean over directions, with 1.92 along a, 1.94 along b and 1.97 along c of the calculated Pna2_1 cell"}, "vCPU_hours": 94, "longest_run": "B3LYP DFPT Γ-point phonons with their ground state (64 atoms, 4 k-points): 2.6 h on 32 vCPUs (AMD EPYC)"}, {"method": "HSE06", "program": "dft", "structure_from": "HSE06", "calculation": "the dielectric response", "qualified_as": {"refractive index": "of the electrons alone, at long wavelengths", "birefringence": "of the electrons alone, at long wavelengths; in size"}, "caution": "Some of these results are doubtful; see the notes after them.", "values": {"static permittivity": 22.3, "electronic permittivity": 3.86, "refractive index": 1.96, "birefringence": 0.0563}, "details": {"static permittivity": "a mean over directions, with 17.5 along a, 20.2 along b and 29.2 along c of the calculated Pna2_1 cell", "electronic permittivity": "a mean over directions, with 3.75 along a, 3.85 along b and 3.97 along c of the calculated Pna2_1 cell", "refractive index": "a mean over directions, with 1.94 along a, 1.96 along b and 1.99 along c of the calculated Pna2_1 cell"}, "vCPU_hours": 32, "longest_run": "HSE06 DFPT Γ-point phonons with their ground state (64 atoms, 4 k-points): 32 min on 32 vCPUs (AMD EPYC)"}, {"method": "HSE06+D3", "program": "dft", "structure_from": "HSE06+D3", "calculation": "the dielectric response", "qualified_as": {"refractive index": "of the electrons alone, at long wavelengths", "birefringence": "of the electrons alone, at long wavelengths; in size"}, "caution": "Some of these results are doubtful; see the notes after them.", "values": {"electronic permittivity": 3.88, "refractive index": 1.97, "birefringence": 0.0569}, "details": {"electronic permittivity": "a mean over directions, with 3.77 along a, 3.88 along b and 3.99 along c of the calculated Pna2_1 cell", "refractive index": "a mean over directions, with 1.94 along a, 1.97 along b and 2 along c of the calculated Pna2_1 cell"}, "vCPU_hours": 285, "longest_run": "HSE06+D3 DFPT Γ-point phonons with their ground state (64 atoms, 4 k-points): 4.6 h on 32 vCPUs (Intel Xeon)", "notes_on_the_results": {"notes": ["The static permittivity is too unsure to count as a result. A polar vibration, at 16 cm⁻¹, is too near zero to tell whether the crystal would distort, since for such a vibration a real frequency under 20 cm⁻¹ can't be told from an imaginary one."]}}, {"method": "HSEsol", "program": "dft", "structure_from": "HSEsol", "calculation": "the dielectric response", "qualified_as": {"refractive index": "of the electrons alone, at long wavelengths", "birefringence": "of the electrons alone, at long wavelengths; in size"}, "caution": "Some of these results are doubtful; see the notes after them.", "values": {"static permittivity": 22.9, "electronic permittivity": 3.96, "refractive index": 1.99, "birefringence": 0.0658}, "details": {"static permittivity": "a mean over directions, with 17.1 along a, 20.7 along b and 31 along c of the calculated Pna2_1 cell", "electronic permittivity": "a mean over directions, with 3.83 along a, 3.96 along b and 4.09 along c of the calculated Pna2_1 cell", "refractive index": "a mean over directions, with 1.96 along a, 1.99 along b and 2.02 along c of the calculated Pna2_1 cell"}, "vCPU_hours": 110, "longest_run": "HSEsol DFPT Γ-point phonons with their ground state (64 atoms, 4 k-points): 2.8 h on 32 vCPUs (AMD EPYC)"}, {"method": "PBE0", "program": "dft", "structure_from": "PBE0", "calculation": "the dielectric response", "qualified_as": {"refractive index": "of the electrons alone, at long wavelengths", "birefringence": "of the electrons alone, at long wavelengths; in size"}, "caution": "Some of these results are doubtful; see the notes after them.", "values": {"static permittivity": 21.9, "electronic permittivity": 3.84, "refractive index": 1.96, "birefringence": 0.0556}, "details": {"static permittivity": "a mean over directions, with 17.3 along a, 20 along b and 28.5 along c of the calculated Pna2_1 cell", "electronic permittivity": "a mean over directions, with 3.74 along a, 3.84 along b and 3.96 along c of the calculated Pna2_1 cell", "refractive index": "a mean over directions, with 1.93 along a, 1.96 along b and 1.99 along c of the calculated Pna2_1 cell"}, "vCPU_hours": 137, "longest_run": "PBE0 DFPT Γ-point phonons with their ground state (64 atoms, 4 k-points): 3.8 h on 32 vCPUs (Intel Xeon)"}, {"method": "r²SCAN0", "program": "dft", "structure_from": "r²SCAN0", "calculation": "the dielectric response", "qualified_as": {"refractive index": "of the electrons alone, at long wavelengths", "birefringence": "of the electrons alone, at long wavelengths; in size"}, "caution": "Some of these results are doubtful; see the notes after them.", "values": {"static permittivity": 22.2, "electronic permittivity": 3.78, "refractive index": 1.94, "birefringence": 0.0609}, "details": {"static permittivity": "a mean over directions, with 16.4 along a, 19.8 along b and 30.5 along c of the calculated Pna2_1 cell", "electronic permittivity": "a mean over directions, with 3.66 along a, 3.77 along b and 3.9 along c of the calculated Pna2_1 cell", "refractive index": "a mean over directions, with 1.91 along a, 1.94 along b and 1.97 along c of the calculated Pna2_1 cell"}, "vCPU_hours": 97, "longest_run": "r²SCAN0 DFPT Γ-point phonons with their ground state (64 atoms, 4 k-points): 2.6 h on 32 vCPUs (AMD EPYC)"}, {"method": "r²SCANh", "program": "dft", "structure_from": "r²SCANh", "calculation": "the dielectric response", "qualified_as": {"refractive index": "of the electrons alone, at long wavelengths", "birefringence": "of the electrons alone, at long wavelengths; in size"}, "caution": "Some of these results are doubtful; see the notes after them.", "values": {"static permittivity": 23.2, "electronic permittivity": 4.0, "refractive index": 2.0, "birefringence": 0.0686}, "details": {"static permittivity": "a mean over directions, with 17.2 along a, 20.7 along b and 31.8 along c of the calculated Pna2_1 cell", "electronic permittivity": "a mean over directions, with 3.87 along a, 3.99 along b and 4.14 along c of the calculated Pna2_1 cell", "refractive index": "a mean over directions, with 1.97 along a, 2 along b and 2.04 along c of the calculated Pna2_1 cell"}, "vCPU_hours": 146, "longest_run": "r²SCANh DFPT Γ-point phonons with their ground state (64 atoms, 4 k-points): 4.2 h on 32 vCPUs (AMD EPYC)"}]}, "notes_on_the_results": {"notes_on_several_methods": [{"methods": ["PBE+D3", "revPBE+D3", "r²SCAN+D3", "HSE06+D3"], "note": "D3's coefficients change steeply with this crystal's size, which may have given it a false cell, energy, modulus or magnetic order."}, {"methods": ["HSE06", "HSEsol", "PBE0", "r²SCAN0", "r²SCANh"], "note": "The field's k-mesh was a little too coarse. So the response is corrected by two thirds of the change that r²SCAN shows from that mesh to a converged one, since HSE06's electronic permittivity changed by about that share in our tests."}]}}